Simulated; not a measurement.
{"formula": "AgCoCl3", "space_group": "C2/c", "property": "relaxed structure and formation energy", "method": {"name": "r²SCAN+U+rVV10 (U = 2.3 eV on Co)", "program": "dft", "known_error": "On oxides and halides with a U in our tests, it missed measured formation enthalpies by 0.03 eV per atom and volumes by 2% on average. Its competing phases and elements may have used any of our builds. Put on one zero, their energies agreed within 0.13 meV per atom in nine of ten, but about one magnetic run in fifty ended in another state."}, "notes": ["A learned potential took the relaxation's first steps, and DFT finished it. No distortion of lower symmetry was looked for, except any that an order of spins or orbitals brings, so the crystal may be unstable against one.", "The hull is built from a list of measured and predicted phases of these elements, in the same method. Most of those were relaxed by a learned potential and then loosely by DFT, which in a few left the potential's cell as it was.", "The energies of the metals with a U, and of O₂, F₂ and Cl₂, each have a shift that is fitted to measured formation enthalpies.", "A label such as Ag1 counts that element's sites, in the structure's order.", "The formation energy is relative to fcc Ag, Co's fitted energy and Cl₂'s fitted energy.", "Our list of phases has no other structure of this formula, so none was compared.", "In our tests on five chlorides and bromides, the gap in r²SCAN with a U was up to 1.5 eV too narrow.", "r²SCAN+U+rVV10 can choose the wrong magnetic order, or give one to a crystal that really has none."], "caution": "Some of these results are doubtful; see the notes after them.", "structure": {"cell": {"a": 12.585, "b": 11.518, "c": 6.607, "beta": 102.41}, "sites": [["Ag", "4e", 0, 0.0989, 0.25], ["Ag", "4e", 0, 0.7313, 0.25], ["Co", "8f", 0.1957, 0.4148, 0.2847], ["Cl", "8f", 0.1209, 0.0833, 0.6384], ["Cl", "8f", 0.1305, 0.2519, 0.1153], ["Cl", "8f", 0.131, 0.4249, 0.5875]], "relaxed_in": "r²SCAN+U+rVV10 (U = 2.3 eV on Co)", "before_relaxation": {"source": "a calculated one from the Alexandria database", "space_group": "C2/c", "cell": {"a": 12.909, "b": 12.221, "c": 6.612, "beta": 106.24}, "sites": [["Ag", "4e", 0, 0.1018, 0.25], ["Ag", "4e", 0, 0.7207, 0.25], ["Co", "8f", 0.2004, 0.4188, 0.2823], ["Cl", "8f", 0.1189, 0.0869, 0.638], ["Cl", "8f", 0.125, 0.2652, 0.1182], ["Cl", "8f", 0.1423, 0.4329, 0.5774]]}}, "values": {"formation_energy_eV_per_atom": -0.829, "energy_above_hull_meV_per_atom": 54, "band_gap_eV": 2.35, "gap_is_direct": false, "least_direct_gap_eV": 2.39, "density_g_per_cm3": 3.88, "volume_Å3_per_atom": 23.38, "magnetic_order": "antiferromagnetic", "kind_of_order_is_decided_in_this_method": true, "net_moment_μB_per_formula_unit": 0.0, "dimensions_of_bonding": 3, "is_polar": false, "nearest_neighbours_Å": {"Co–Cl": 2.25, "Ag–Cl": 2.62}, "neighbours": {"Ag1": "6 Cl (4 at 2.69 and 2 at 2.78 Å) [AgCl₆ octahedron, angles 82 to 98°]", "Ag2": "6 Cl (2 at 2.62, 2 at 2.80 and 2 at 2.81 Å) [AgCl₆ octahedron, angles 81 to 100°]", "Co": "4 Cl (2 at 2.25, 1 at 2.30 and 1 at 2.32 Å) [CoCl₄ tetrahedron]", "Cl1": "1 Co at 2.25 Å and 3 Ag (1 at 2.69, 1 at 2.78 and 1 at 2.81 Å)", "Cl2": "1 Co at 2.25 Å and 2 Ag at 2.62 and 2.69 Å", "Cl3": "2 Co at 2.30 and 2.32 Å (112° apart) and 1 Ag at 2.80 Å"}, "shortest_distances_of_other_pairs_Å": {"Ag–Ag": 3.84, "Co–Co": 3.84}, "lowest_mixture_of_other_formulas": [{"formula": "CoCl2", "space_group": "R-3m", "share_of_atoms": 0.6, "formation_energy_eV_per_atom": -1.06, "structure_is_from": "the Materials Project"}, {"formula": "AgCl", "space_group": "Fm-3m", "share_of_atoms": 0.4, "formation_energy_eV_per_atom": -0.617, "structure_is_from": "the Materials Project"}], "energy_above_that_mixture_meV_per_atom": 54}, "notes_on_the_results": {"notes": ["Through its 6 Cl, Ag1 shares edges with 5 Ag, and corners with 6 Co. Through its 6 Cl, Ag2 shares edges with 3 Ag, and corners with 8 Co. Through its 4 Cl, Co shares corners with 7 Ag and 2 Co (Co–Cl–Co 112°).", "Occupations of the d shells' natural orbitals, out of 1 for each spin, with U = 2.3 eV on Co: Co, majority 1.00 × 4, 0.99 and minority 0.99 × 2, 0.12, 0.11, 0.10.", "The electrons with a U may settle in several states, and this is the lowest that a search found in this cell.", "The least direct gap lies at the zone-boundary point k = (0.5, 0.5, 0). Here k is in the reciprocal axes of the conventional cell."]}, "run_times": {"relaxation_and_ground_state": ["The learned potential PET-OMat, first guess at the structure, which DFT may not use (20 atoms): 9 s on 4 vCPUs (AMD EPYC).", "r²SCAN+U+rVV10 single point, 18 runs (spin-polarised): from 9 s (20 atoms, 24 k-points, light settings) to 64 s (40 atoms, 12 k-points, light settings) on 16 vCPUs, summing to 7.2 min.", "r²SCAN+U+rVV10 single point (20 atoms, 24 k-points, light settings): 10 s on 4 vCPUs (AMD EPYC).", "r²SCAN+U+rVV10 search for the lowest filling of the orbitals, 2 runs (20 atoms, 9 k-points, spin-polarised, light settings): 26 s to 1.9 min each on 4 vCPUs (AMD EPYC).", "r²SCAN+U+rVV10 relaxation, 2 runs (20 atoms, 24 k-points, spin-polarised): 24 s (2 steps) and 37 s (7 steps) on 16 vCPUs (Intel Xeon).", "r²SCAN+U+rVV10 single point with band energies, 3 runs (20 atoms, 90 k-points, spin-polarised): from 57 s (bands at 60 k-points) to 1.7 min (bands at 112 k-points) on 16 vCPUs (Intel Xeon), summing to 3.9 min.", "Together these used 3.4 vCPU-hours."]}}